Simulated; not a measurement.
{"material": "amorphous CaGeO₃ on 4H-SiC", "family": "amorphous insulators on GaN and silicon carbide", "design": {"channel": "4H-SiC", "host": "Ca", "guest": "Ge", "share": 0.5, "nitrogen": 0}, "what": "one periodic stack of amorphous CaGeO₃ and 4H-SiC(0001), with two interfaces", "formula": "Ca21C120Ge21H24O75Si120", "method": "Quenched from the melt with the learned potential PET-MAD, and partly relaxed in r²SCAN with the channel's inner planes held. The barriers use this stack's line-up, HSE06 edges for the channel, and dielectric-dependent PBE0 edges for the vibrating glass. The channel is two mirrored halves, whose backs are capped with hydrogen and face each other across a gap.", "check_against_measurements": {"summary": "Barriers for holes were compared with 18 photoemission values from three groups, mostly of simple oxides on GaN. A change of insulator within one group's values was 0.63 eV off, against 1.03 eV for predicting no change, but among the metal oxides alone it was hardly better than predicting no change. Barriers for electrons failed the same check (1.6 eV off, no better than no change), and oxynitrides, the interface's own dipole and the other properties are unchecked.", "properties": {"barrier for holes": {"bar": "missed, with an error in a change of 0.63 eV, where 0.5 was allowed and predicting no change gives 1.03", "least_change_taken_as_resolved": "0.65 eV"}}, "failed": {"barrier for electrons": "an error in a change of 1.63 eV, against a bar of 0.50 and 1.60 for predicting no change"}}, "known_limit": "Against 12 measured cases on GaN and SiC, ten of this method's conduction edges were within about 0.8 eV, as often high as low. MgO's was about 3 eV too low, and that of an oxide of Al and Ti 1.5 eV too high. So a change in the barrier for electrons between insulators was no better than predicting none.", "caveats": ["By our own rule, a cell is partly crystallised if its cations' strongest Bragg peak is over half a perfect crystal's. Glassy ones have 0.15 to 0.4 of it, and some lie between.", "The hybrid's gaps of these glasses can miss those of real films by about 2 eV either way. Silica's is 9.9 eV against a measured 8.9 (Afanas'ev and Stesmans, 2000), and MgO's barriers on GaN are 2.3 eV for holes and 0.1 for electrons, against a measured 1.2 and 2.8 (Supardan and colleagues, 2019)."], "quench_ps": 13.8, "partly_crystallised": false, "strongest_bragg_peak_of_the_cations": 0.186, "barriers_ev": {"electrons": 0.708, "holes": 2.214}, "r2scan_gap_at_one_k_point_ev": 0.11, "largest_force_left_ev_angstrom": 0.573, "structure_from_learned_potential": {"lattice_angstrom": [[9.228, 5.328, 0.0], [-9.228, 5.328, 0.0], [0.0, 0.0, 46.606]], "sites_fractional": [["Si", 0.0025, 0.5102, 0.5881], ["Si", 0.1678, 0.8418, 0.5886], ["Si", 0.0038, 0.0062, 0.5896], ["Si", 0.1657, 0.3334, 0.5877], ["Si", 0.3323, 0.6691, 0.5877], ["Si", 0.3387, 0.1721, 0.5876], ["Si", 0.4989, 0.4995, 0.5892], ["Si", 0.667, 0.839, 0.5877], ["Si", 0.498, 0.0003, 0.5863], ["Si", 0.6655, 0.3374, 0.5885], ["Si", 0.8311, 0.6727, 0.5906], ["Si", 0.8285, 0.1679, 0.5867], ["C", 0.1682, 0.6729, 0.5743], ["C", 0.3344, 0.0041, 0.5739], ["C", 0.1684, 0.1689, 0.5747], ["C", 0.3327, 0.501, 0.5753], ["C", 0.4992, 0.8341, 0.5738], ["C", 0.5022, 0.3383, 0.5739], ["C", 0.6637, 0.669, 0.5757], ["C", 0.836, 0.004, 0.5747], ["C", 0.6642, 0.1701, 0.5739], ["C", 0.833, 0.5046, 0.5757], ["C", 0.9985, 0.8378, 0.5755], ["C", 0.9988, 0.3374, 0.5754], ["Si", 0.1668, 0.6679, 0.5341], ["Si", 0.3333, 0.0006, 0.5338], ["Si", 0.1667, 0.1665, 0.5341], ["Si", 0.3336, 0.5, 0.5343], ["Si", 0.4996, 0.833, 0.5337], ["Si", 0.5006, 0.3344, 0.5339], ["Si", 0.6661, 0.6668, 0.5347], ["Si", 0.8342, 0.0003, 0.5341], ["Si", 0.666, 0.1676, 0.5337], ["Si", 0.8332, 0.5011, 0.5346], ["Si", 0.9994, 0.8341, 0.5347], ["Si", 0.9998, 0.3342, 0.5343], ["C", 0.1667, 0.5, 0.5206], ["C", 0.3333, 0.8333, 0.5206], ["C", 0.1667, 1.0, 0.5206], ["C", 0.3333, 0.3333, 0.5206], ["C", 0.5, 0.6667, 0.5206], ["C", 0.5, 0.1667, 0.5206], ["C", 0.6667, 0.5, 0.5206], ["C", 0.8333, 0.8333, 0.5206], ["C", 0.6667, 1.0, 0.5206], ["C", 0.8333, 0.3333, 0.5206], ["C", 0.0, 0.6667, 0.5206], ["C", 0.0, 0.1667, 0.5206], ["Si", 0.1667, 0.5, 0.48], ["Si", 0.3333, 0.8333, 0.48], ["Si", 0.1667, 1.0, 0.48], ["Si", 0.3333, 0.3333, 0.48], ["Si", 0.5, 0.6667, 0.48], ["Si", 0.5, 0.1667, 0.48], ["Si", 0.6667, 0.5, 0.48], ["Si", 0.8333, 0.8333, 0.48], ["Si", 0.6667, 1.0, 0.48], ["Si", 0.8333, 0.3333, 0.48], ["Si", 0.0, 0.6667, 0.48], ["Si", 0.0, 0.1667, 0.48], ["C", 0.1667, 0.6667, 0.4664], ["C", 0.3333, 0.0, 0.4664], ["C", 0.1667, 0.1667, 0.4664], ["C", 0.3333, 0.5, 0.4664], ["C", 0.5, 0.8333, 0.4664], ["C", 0.5, 0.3333, 0.4664], ["C", 0.6667, 0.6667, 0.4664], ["C", 0.8333, 0.0, 0.4664], ["C", 0.6667, 0.1667, 0.4664], ["C", 0.8333, 0.5, 0.4664], ["C", 0.0, 0.8333, 0.4664], ["C", 0.0, 0.3333, 0.4664], ["Si", 0.1667, 0.6667, 0.4259], ["Si", 0.3333, 0.0, 0.4259], ["Si", 0.1667, 0.1667, 0.4259], ["Si", 0.3333, 0.5, 0.4259], ["Si", 0.5, 0.8333, 0.4259], ["Si", 0.5, 0.3333, 0.4259], ["Si", 0.6667, 0.6667, 0.4259], ["Si", 0.8333, 0.0, 0.4259], ["Si", 0.6667, 0.1667, 0.4259], ["Si", 0.8333, 0.5, 0.4259], ["Si", 0.0, 0.8333, 0.4259], ["Si", 0.0, 0.3333, 0.4259], ["C", 1.0, 0.5, 0.4125], ["C", 0.1667, 0.8333, 0.4125], ["C", 0.0, 0.0, 0.4125], ["C", 0.1667, 0.3333, 0.4125], ["C", 0.3333, 0.6667, 0.4125], ["C", 0.3333, 0.1667, 0.4125], ["C", 0.5, 0.5, 0.4125], ["C", 0.6667, 0.8333, 0.4125], ["C", 0.5, 1.0, 0.4125], ["C", 0.6667, 0.3333, 0.4125], ["C", 0.8333, 0.6667, 0.4125], ["C", 0.8333, 0.1667, 0.4125], ["Si", 1.0, 0.5, 0.3719], ["Si", 0.1667, 0.8333, 0.3719], ["Si", 0.0, 0.0, 0.3719], ["Si", 0.1667, 0.3333, 0.3719], ["Si", 0.3333, 0.6667, 0.3719], ["Si", 0.3333, 0.1667, 0.3719], ["Si", 0.5, 0.5, 0.3719], ["Si", 0.6667, 0.8333, 0.3719], ["Si", 0.5, 1.0, 0.3719], ["Si", 0.6667, 0.3333, 0.3719], ["Si", 0.8333, 0.6667, 0.3719], ["Si", 0.8333, 0.1667, 0.3719], ["C", 0.1667, 0.6667, 0.3584], ["C", 0.3333, 0.0, 0.3584], ["C", 0.1667, 0.1667, 0.3584], ["C", 0.3333, 0.5, 0.3584], ["C", 0.5, 0.8333, 0.3584], ["C", 0.5, 0.3333, 0.3584], ["C", 0.6667, 0.6667, 0.3584], ["C", 0.8333, 0.0, 0.3584], ["C", 0.6667, 0.1667, 0.3584], ["C", 0.8333, 0.5, 0.3584], ["C", 0.0, 0.8333, 0.3584], ["C", 0.0, 0.3333, 0.3584], ["H", 0.1667, 0.6667, 0.3354], ["H", 0.3333, 0.0, 0.3354], ["H", 0.1667, 0.1667, 0.3354], ["H", 0.3333, 0.5, 0.3354], ["H", 0.5, 0.8333, 0.3354], ["H", 0.5, 0.3333, 0.3354], ["H", 0.6667, 0.6667, 0.3354], ["H", 0.8333, 0.0, 0.3354], ["H", 0.6667, 0.1667, 0.3354], ["H", 0.8333, 0.5, 0.3354], ["H", 0.0, 0.8333, 0.3354], ["H", 0.0, 0.3333, 0.3354], ["Si", 0.0017, 0.5034, 0.9989], ["Si", 0.171, 0.8368, 0.9995], ["Si", 0.0022, 0.9997, 0.0003], ["Si", 0.1673, 0.3389, 0.0013], ["Si", 0.3403, 0.6726, 0.9991], ["Si", 0.3344, 0.1749, 0.9993], ["Si", 0.498, 0.5001, 0.9989], ["Si", 0.6716, 0.8394, 0.9973], ["Si", 0.5053, 0.007, 0.998], ["Si", 0.6708, 0.337, 0.9983], ["Si", 0.8381, 0.6691, 0.0], ["Si", 0.8388, 0.1683, 0.9992], ["C", 0.1707, 0.6704, 0.0131], ["C", 0.3351, 0.0059, 0.0126], ["C", 0.1669, 0.1694, 0.0139], ["C", 0.3367, 0.5042, 0.0142], ["C", 0.5053, 0.8392, 0.013], ["C", 0.5023, 0.3367, 0.0132], ["C", 0.6673, 0.6678, 0.0119], ["C", 0.8368, 0.0009, 0.0137], ["C", 0.6716, 0.171, 0.0132], ["C", 0.8357, 0.503, 0.0138], ["C", 0.0037, 0.8346, 0.0142], ["C", 0.0016, 0.3376, 0.0141], ["Si", 0.1674, 0.6673, 0.0534], ["Si", 0.3337, 0.0011, 0.0532], ["Si", 0.1665, 0.1668, 0.0539], ["Si", 0.3343, 0.5011, 0.0539], ["Si", 0.5014, 0.8348, 0.0531], ["Si", 0.5006, 0.3339, 0.0534], ["Si", 0.6663, 0.6667, 0.0529], ["Si", 0.8334, 0.9999, 0.0536], ["Si", 0.6675, 0.1674, 0.0531], ["Si", 0.8336, 0.5002, 0.0536], ["Si", 0.0007, 0.8333, 0.054], ["Si", 0.9998, 0.3341, 0.0538], ["C", 0.1667, 0.5, 0.0674], ["C", 0.3333, 0.8333, 0.0674], ["C", 0.1667, 1.0, 0.0674], ["C", 0.3333, 0.3333, 0.0674], ["C", 0.5, 0.6667, 0.0674], ["C", 0.5, 0.1667, 0.0674], ["C", 0.6667, 0.5, 0.0674], ["C", 0.8333, 0.8333, 0.0674], ["C", 0.6667, 1.0, 0.0674], ["C", 0.8333, 0.3333, 0.0674], ["C", 0.0, 0.6667, 0.0674], ["C", 0.0, 0.1667, 0.0674], ["Si", 0.1667, 0.5, 0.108], ["Si", 0.3333, 0.8333, 0.108], ["Si", 0.1667, 1.0, 0.108], ["Si", 0.3333, 0.3333, 0.108], ["Si", 0.5, 0.6667, 0.108], ["Si", 0.5, 0.1667, 0.108], ["Si", 0.6667, 0.5, 0.108], ["Si", 0.8333, 0.8333, 0.108], ["Si", 0.6667, 1.0, 0.108], ["Si", 0.8333, 0.3333, 0.108], ["Si", 0.0, 0.6667, 0.108], ["Si", 0.0, 0.1667, 0.108], ["C", 0.1667, 0.6667, 0.1216], ["C", 0.3333, 0.0, 0.1216], ["C", 0.1667, 0.1667, 0.1216], ["C", 0.3333, 0.5, 0.1216], ["C", 0.5, 0.8333, 0.1216], ["C", 0.5, 0.3333, 0.1216], ["C", 0.6667, 0.6667, 0.1216], ["C", 0.8333, 0.0, 0.1216], ["C", 0.6667, 0.1667, 0.1216], ["C", 0.8333, 0.5, 0.1216], ["C", 0.0, 0.8333, 0.1216], ["C", 0.0, 0.3333, 0.1216], ["Si", 0.1667, 0.6667, 0.1621], ["Si", 0.3333, 0.0, 0.1621], ["Si", 0.1667, 0.1667, 0.1621], ["Si", 0.3333, 0.5, 0.1621], ["Si", 0.5, 0.8333, 0.1621], ["Si", 0.5, 0.3333, 0.1621], ["Si", 0.6667, 0.6667, 0.1621], ["Si", 0.8333, 0.0, 0.1621], ["Si", 0.6667, 0.1667, 0.1621], ["Si", 0.8333, 0.5, 0.1621], ["Si", 0.0, 0.8333, 0.1621], ["Si", 0.0, 0.3333, 0.1621], ["C", 1.0, 0.5, 0.1755], ["C", 0.1667, 0.8333, 0.1755], ["C", 0.0, 0.0, 0.1755], ["C", 0.1667, 0.3333, 0.1755], ["C", 0.3333, 0.6667, 0.1755], ["C", 0.3333, 0.1667, 0.1755], ["C", 0.5, 0.5, 0.1755], ["C", 0.6667, 0.8333, 0.1755], ["C", 0.5, 1.0, 0.1755], ["C", 0.6667, 0.3333, 0.1755], ["C", 0.8333, 0.6667, 0.1755], ["C", 0.8333, 0.1667, 0.1755], ["Si", 1.0, 0.5, 0.2161], ["Si", 0.1667, 0.8333, 0.2161], ["Si", 0.0, 0.0, 0.2161], ["Si", 0.1667, 0.3333, 0.2161], ["Si", 0.3333, 0.6667, 0.2161], ["Si", 0.3333, 0.1667, 0.2161], ["Si", 0.5, 0.5, 0.2161], ["Si", 0.6667, 0.8333, 0.2161], ["Si", 0.5, 1.0, 0.2161], ["Si", 0.6667, 0.3333, 0.2161], ["Si", 0.8333, 0.6667, 0.2161], ["Si", 0.8333, 0.1667, 0.2161], ["C", 0.1667, 0.6667, 0.2296], ["C", 0.3333, 0.0, 0.2296], ["C", 0.1667, 0.1667, 0.2296], ["C", 0.3333, 0.5, 0.2296], ["C", 0.5, 0.8333, 0.2296], ["C", 0.5, 0.3333, 0.2296], ["C", 0.6667, 0.6667, 0.2296], ["C", 0.8333, 0.0, 0.2296], ["C", 0.6667, 0.1667, 0.2296], ["C", 0.8333, 0.5, 0.2296], ["C", 0.0, 0.8333, 0.2296], ["C", 0.0, 0.3333, 0.2296], ["H", 0.1667, 0.6667, 0.2526], ["H", 0.3333, 0.0, 0.2526], ["H", 0.1667, 0.1667, 0.2526], ["H", 0.3333, 0.5, 0.2526], ["H", 0.5, 0.8333, 0.2526], ["H", 0.5, 0.3333, 0.2526], ["H", 0.6667, 0.6667, 0.2526], ["H", 0.8333, 0.0, 0.2526], ["H", 0.6667, 0.1667, 0.2526], ["H", 0.8333, 0.5, 0.2526], ["H", 0.0, 0.8333, 0.2526], ["H", 0.0, 0.3333, 0.2526], ["O", 0.8923, 0.2334, 0.7731], ["Ca", 0.3731, 0.0541, 0.9338], ["Ge", 0.5731, 0.0023, 0.8901], ["O", 0.8971, 0.5135, 0.6933], ["Ge", 0.004, 0.8308, 0.9438], ["O", 0.9996, 0.5051, 0.9647], ["O", 0.3486, 0.6745, 0.965], ["Ca", 0.8403, 0.3811, 0.7425], ["O", 0.668, 0.86, 0.6227], ["O", 0.0174, 0.0252, 0.6259], ["O", 0.493, 0.057, 0.7182], ["O", 0.4238, 0.2275, 0.6734], ["Ca", 0.1445, 0.3446, 0.7688], ["O", 0.1663, 0.8386, 0.9638], ["Ge", 0.588, 0.3059, 0.882], ["O", 0.8119, 0.19, 0.7123], ["O", 0.8317, 0.744, 0.6908], ["Ca", 0.1898, 0.0798, 0.8003], ["Ge", 0.0593, 0.7634, 0.8348], ["O", 0.0134, 0.5317, 0.6235], ["O", 0.0145, 0.1705, 0.8771], ["O", 0.0055, 0.9834, 0.9654], ["Ca", 0.394, 0.3517, 0.7087], ["Ge", 0.1542, 0.3405, 0.8965], ["O", 0.9035, 0.0495, 0.8267], ["O", 0.4808, 0.4877, 0.963], ["Ge", 0.0784, 0.1857, 0.6476], ["Ca", 0.9974, 0.7705, 0.6566], ["O", 0.6594, 0.339, 0.6243], ["O", 0.1941, 0.9328, 0.7213], ["O", 0.0879, 0.3608, 0.7233], ["Ca", 0.8662, 0.0218, 0.9321], ["O", 0.163, 0.2126, 0.6814], ["O", 0.5991, 0.4017, 0.8492], ["O", 0.728, 0.3411, 0.7967], ["O", 0.5967, 0.7346, 0.7662], ["Ge", 0.6416, 0.0415, 0.7007], ["O", 0.7331, 0.0979, 0.9075], ["O", 0.5809, 0.9132, 0.8581], ["O", 0.42, 0.8763, 0.908], ["O", 0.1753, 0.8582, 0.6227], ["Ca", 0.636, 0.6981, 0.6606], ["O", 0.0023, 0.6879, 0.8685], ["O", 0.9957, 0.9248, 0.7675], ["O", 0.8241, 0.6819, 0.6247], ["O", 0.4316, 0.1695, 0.8083], ["O", 0.966, 0.0462, 0.7216], ["Ca", 0.1787, 0.6257, 0.9347], ["Ca", 0.7654, 0.6634, 0.863], ["O", 0.6622, 0.0393, 0.8075], ["Ca", 0.412, 0.9753, 0.8289], ["O", 0.1897, 0.9447, 0.8354], ["O", 0.9173, 0.3046, 0.8333], ["Ca", 0.1366, 0.5858, 0.7089], ["Ge", 0.7647, 0.5637, 0.7003], ["Ge", 0.7185, 0.941, 0.8333], ["O", 0.046, 0.4146, 0.9094], ["O", 0.6199, 0.9033, 0.6735], ["Ge", 0.8004, 0.2273, 0.8042], ["Ge", 0.6562, 0.0101, 0.6414], ["O", 0.3288, 0.196, 0.9643], ["Ca", 0.7794, 0.6592, 0.7754], ["Ca", 0.9756, 0.4704, 0.869], ["O", 0.7647, 0.4148, 0.8949], ["Ge", 0.9972, 0.2052, 0.7026], ["O", 0.705, 0.4988, 0.7348], ["Ca", 0.8072, 0.9866, 0.7632], ["Ca", 0.6729, 0.5158, 0.9327], ["O", 0.8533, 0.166, 0.9653], ["Ca", 0.3551, 0.006, 0.6564], ["Ge", 0.1041, 0.0212, 0.7382], ["O", 0.1618, 0.3273, 0.6229], ["O", 0.5013, 0.9908, 0.6215], ["Ge", 0.3426, 0.9193, 0.7365], ["O", 0.2402, 0.1949, 0.7487], ["O", 0.8065, 0.1587, 0.6217], ["O", 0.6431, 0.9208, 0.7278], ["O", 0.4985, 0.4846, 0.6249], ["O", 0.6829, 0.8455, 0.963], ["O", 0.1747, 0.3484, 0.9669], ["Ca", 0.4583, 0.6012, 0.807], ["O", 0.1594, 0.2638, 0.8122], ["O", 0.301, 0.8803, 0.7739], ["Ge", 0.5712, 0.3426, 0.8122], ["O", 0.3517, 0.7599, 0.7288], ["O", 0.2806, 0.5847, 0.779], ["O", 0.8991, 0.7018, 0.8163], ["O", 0.8532, 0.6803, 0.9649], ["O", 0.669, 0.7643, 0.8266], ["O", 0.1837, 0.4178, 0.86], ["Ge", 0.179, 0.6102, 0.6463], ["Ge", 0.3051, 0.3414, 0.9443], ["O", 0.5631, 0.478, 0.7943], ["O", 0.5015, 0.0197, 0.9643], ["O", 0.3283, 0.6646, 0.6231], ["O", 0.1172, 0.4619, 0.6681], ["O", 0.4751, 0.6008, 0.7091], ["O", 0.203, 0.7493, 0.6698], ["O", 0.6898, 0.695, 0.9046], ["O", 0.0408, 0.598, 0.7573], ["O", 0.634, 0.1328, 0.6671], ["O", 0.6782, 0.3516, 0.9642], ["Ca", 0.831, 0.3137, 0.9355], ["O", 0.4789, 0.2896, 0.9105], ["Ge", 0.5141, 0.3425, 0.6449], ["Ge", 0.5124, 0.7347, 0.7338], ["Ge", 0.0488, 0.2404, 0.842], ["O", 0.5345, 0.1268, 0.8698], ["O", 0.6236, 0.4836, 0.6732], ["O", 0.174, 0.2115, 0.9195], ["Ge", 0.1865, 0.6793, 0.7807], ["Ca", 0.8563, 0.3472, 0.658], ["O", 0.3253, 0.4771, 0.9166], ["Ca", 0.5169, 0.7144, 0.9292], ["O", 0.3594, 0.185, 0.6222], ["O", 0.9214, 0.1617, 0.6665], ["O", 0.1681, 0.6925, 0.8183]]}, "structure_after_r2scan": {"lattice_angstrom": [[9.228, 5.328, 0.0], [-9.228, 5.328, 0.0], [0.0, 0.0, 46.606]], "sites_fractional": [["Si", 0.9994, 0.5048, 0.5876], ["Si", 0.1671, 0.8371, 0.5885], ["Si", 0.0015, 0.0016, 0.589], ["Si", 0.1627, 0.328, 0.5878], ["Si", 0.3292, 0.6642, 0.588], ["Si", 0.3357, 0.1674, 0.5872], ["Si", 0.4965, 0.4944, 0.5889], ["Si", 0.6661, 0.8349, 0.5868], ["Si", 0.4971, 0.9961, 0.5864], ["Si", 0.6625, 0.3322, 0.5885], ["Si", 0.8303, 0.6684, 0.5901], ["Si", 0.8257, 0.1627, 0.5865], ["C", 0.166, 0.6685, 0.5743], ["C", 0.3333, 0.0002, 0.574], ["C", 0.1664, 0.165, 0.5745], ["C", 0.3304, 0.4969, 0.5756], ["C", 0.497, 0.8296, 0.5739], ["C", 0.5, 0.3338, 0.5739], ["C", 0.6625, 0.6649, 0.5756], ["C", 0.8348, 0.0006, 0.5743], ["C", 0.6624, 0.1664, 0.5739], ["C", 0.8302, 0.5001, 0.5757], ["C", 0.9977, 0.8338, 0.5755], ["C", 0.9966, 0.3329, 0.5755], ["Si", 0.1667, 0.6673, 0.534], ["Si", 0.3333, 0.0, 0.5338], ["Si", 0.1665, 0.1659, 0.534], ["Si", 0.3331, 0.4993, 0.5344], ["Si", 0.4989, 0.8321, 0.5337], ["Si", 0.5003, 0.3336, 0.5338], ["Si", 0.6658, 0.666, 0.5345], ["Si", 0.8342, 1.0, 0.5339], ["Si", 0.6656, 0.1671, 0.5337], ["Si", 0.8326, 0.5001, 0.5346], ["Si", 0.9994, 0.8335, 0.5346], ["Si", 0.9993, 0.3333, 0.5342], ["C", 0.1667, 0.5, 0.5206], ["C", 0.3333, 0.8333, 0.5206], ["C", 0.1667, 1.0, 0.5206], ["C", 0.3333, 0.3333, 0.5206], ["C", 0.5, 0.6667, 0.5206], ["C", 0.5, 0.1667, 0.5206], ["C", 0.6667, 0.5, 0.5206], ["C", 0.8333, 0.8333, 0.5206], ["C", 0.6667, 1.0, 0.5206], ["C", 0.8333, 0.3333, 0.5206], ["C", 0.0, 0.6667, 0.5206], ["C", 0.0, 0.1667, 0.5206], ["Si", 0.1667, 0.5, 0.48], ["Si", 0.3333, 0.8333, 0.48], ["Si", 0.1667, 1.0, 0.48], ["Si", 0.3333, 0.3333, 0.48], ["Si", 0.5, 0.6667, 0.48], ["Si", 0.5, 0.1667, 0.48], ["Si", 0.6667, 0.5, 0.48], ["Si", 0.8333, 0.8333, 0.48], ["Si", 0.6667, 1.0, 0.48], ["Si", 0.8333, 0.3333, 0.48], ["Si", 0.0, 0.6667, 0.48], ["Si", 0.0, 0.1667, 0.48], ["C", 0.1667, 0.6667, 0.4664], ["C", 0.3333, 0.0, 0.4664], ["C", 0.1667, 0.1667, 0.4664], ["C", 0.3333, 0.5, 0.4664], ["C", 0.5, 0.8333, 0.4664], ["C", 0.5, 0.3333, 0.4664], ["C", 0.6667, 0.6667, 0.4664], ["C", 0.8333, 0.0, 0.4664], ["C", 0.6667, 0.1667, 0.4664], ["C", 0.8333, 0.5, 0.4664], ["C", 0.0, 0.8333, 0.4664], ["C", 0.0, 0.3333, 0.4664], ["Si", 0.1667, 0.6667, 0.4259], ["Si", 0.3333, 0.0, 0.4259], ["Si", 0.1667, 0.1667, 0.4259], ["Si", 0.3333, 0.5, 0.4259], ["Si", 0.5, 0.8333, 0.4259], ["Si", 0.5, 0.3333, 0.4259], ["Si", 0.6667, 0.6667, 0.4259], ["Si", 0.8333, 0.0, 0.4259], ["Si", 0.6667, 0.1667, 0.4259], ["Si", 0.8333, 0.5, 0.4259], ["Si", 0.0, 0.8333, 0.4259], ["Si", 0.0, 0.3333, 0.4259], ["C", 1.0, 0.5, 0.4125], ["C", 0.1667, 0.8333, 0.4125], ["C", 0.0, 0.0, 0.4125], ["C", 0.1667, 0.3333, 0.4125], ["C", 0.3333, 0.6667, 0.4125], ["C", 0.3333, 0.1667, 0.4125], ["C", 0.5, 0.5, 0.4125], ["C", 0.6667, 0.8333, 0.4125], ["C", 0.5, 1.0, 0.4125], ["C", 0.6667, 0.3333, 0.4125], ["C", 0.8333, 0.6667, 0.4125], ["C", 0.8333, 0.1667, 0.4125], ["Si", 1.0, 0.5, 0.3719], ["Si", 0.1667, 0.8333, 0.3719], ["Si", 0.0, 0.0, 0.3719], ["Si", 0.1667, 0.3333, 0.3719], ["Si", 0.3333, 0.6667, 0.3719], ["Si", 0.3333, 0.1667, 0.3719], ["Si", 0.5, 0.5, 0.3719], ["Si", 0.6667, 0.8333, 0.3719], ["Si", 0.5, 1.0, 0.3719], ["Si", 0.6667, 0.3333, 0.3719], ["Si", 0.8333, 0.6667, 0.3719], ["Si", 0.8333, 0.1667, 0.3719], ["C", 0.1667, 0.6667, 0.3584], ["C", 0.3333, 0.0, 0.3584], ["C", 0.1667, 0.1667, 0.3584], ["C", 0.3333, 0.5, 0.3584], ["C", 0.5, 0.8333, 0.3584], ["C", 0.5, 0.3333, 0.3584], ["C", 0.6667, 0.6667, 0.3584], ["C", 0.8333, 0.0, 0.3584], ["C", 0.6667, 0.1667, 0.3584], ["C", 0.8333, 0.5, 0.3584], ["C", 0.0, 0.8333, 0.3584], ["C", 0.0, 0.3333, 0.3584], ["H", 0.1667, 0.6667, 0.3354], ["H", 0.3333, 0.0, 0.3354], ["H", 0.1667, 0.1667, 0.3354], ["H", 0.3333, 0.5, 0.3354], ["H", 0.5, 0.8333, 0.3354], ["H", 0.5, 0.3333, 0.3354], ["H", 0.6667, 0.6667, 0.3354], ["H", 0.8333, 0.0, 0.3354], ["H", 0.6667, 0.1667, 0.3354], ["H", 0.8333, 0.5, 0.3354], ["H", 0.0, 0.8333, 0.3354], ["H", 0.0, 0.3333, 0.3354], ["Si", 0.0006, 0.4999, 0.9982], ["Si", 0.1694, 0.8344, 0.9998], ["Si", 0.0013, 0.9979, 0.9999], ["Si", 0.1705, 0.3368, 0.9992], ["Si", 0.3378, 0.67, 0.9989], ["Si", 0.3345, 0.1722, 0.9985], ["Si", 0.4978, 0.4991, 0.9981], ["Si", 0.6711, 0.8374, 0.9976], ["Si", 0.5057, 0.0051, 0.9976], ["Si", 0.6699, 0.3358, 0.9985], ["Si", 0.8386, 0.6685, 0.0006], ["Si", 0.8397, 0.1652, 0.9988], ["C", 0.1669, 0.6661, 0.013], ["C", 0.3339, 0.0026, 0.0125], ["C", 0.1657, 0.1659, 0.0133], ["C", 0.3349, 0.5006, 0.0138], ["C", 0.5022, 0.8349, 0.013], ["C", 0.5002, 0.3337, 0.013], ["C", 0.6659, 0.6643, 0.0122], ["C", 0.8346, 0.9967, 0.0139], ["C", 0.6703, 0.1674, 0.0129], ["C", 0.8338, 0.4995, 0.0138], ["C", 0.0024, 0.8329, 0.0145], ["C", 0.0018, 0.3332, 0.0132], ["Si", 0.167, 0.6667, 0.0534], ["Si", 0.3343, 0.0012, 0.0533], ["Si", 0.1668, 0.167, 0.0536], ["Si", 0.3343, 0.5008, 0.0537], ["Si", 0.5015, 0.8346, 0.0533], ["Si", 0.5005, 0.334, 0.0534], ["Si", 0.6663, 0.6666, 0.0532], ["Si", 0.8337, 1.0, 0.0537], ["Si", 0.6679, 0.1673, 0.0532], ["Si", 0.8341, 0.5002, 0.0537], ["Si", 0.001, 0.8338, 0.0542], ["Si", 0.0009, 0.3341, 0.0534], ["C", 0.1667, 0.5, 0.0674], ["C", 0.3333, 0.8333, 0.0674], ["C", 0.1667, 1.0, 0.0674], ["C", 0.3333, 0.3333, 0.0674], ["C", 0.5, 0.6667, 0.0674], ["C", 0.5, 0.1667, 0.0674], ["C", 0.6667, 0.5, 0.0674], ["C", 0.8333, 0.8333, 0.0674], ["C", 0.6667, 1.0, 0.0674], ["C", 0.8333, 0.3333, 0.0674], ["C", 0.0, 0.6667, 0.0674], ["C", 0.0, 0.1667, 0.0674], ["Si", 0.1667, 0.5, 0.108], ["Si", 0.3333, 0.8333, 0.108], ["Si", 0.1667, 1.0, 0.108], ["Si", 0.3333, 0.3333, 0.108], ["Si", 0.5, 0.6667, 0.108], ["Si", 0.5, 0.1667, 0.108], ["Si", 0.6667, 0.5, 0.108], ["Si", 0.8333, 0.8333, 0.108], ["Si", 0.6667, 1.0, 0.108], ["Si", 0.8333, 0.3333, 0.108], ["Si", 0.0, 0.6667, 0.108], ["Si", 0.0, 0.1667, 0.108], ["C", 0.1667, 0.6667, 0.1216], ["C", 0.3333, 0.0, 0.1216], ["C", 0.1667, 0.1667, 0.1216], ["C", 0.3333, 0.5, 0.1216], ["C", 0.5, 0.8333, 0.1216], ["C", 0.5, 0.3333, 0.1216], ["C", 0.6667, 0.6667, 0.1216], ["C", 0.8333, 0.0, 0.1216], ["C", 0.6667, 0.1667, 0.1216], ["C", 0.8333, 0.5, 0.1216], ["C", 0.0, 0.8333, 0.1216], ["C", 0.0, 0.3333, 0.1216], ["Si", 0.1667, 0.6667, 0.1621], ["Si", 0.3333, 0.0, 0.1621], ["Si", 0.1667, 0.1667, 0.1621], ["Si", 0.3333, 0.5, 0.1621], ["Si", 0.5, 0.8333, 0.1621], ["Si", 0.5, 0.3333, 0.1621], ["Si", 0.6667, 0.6667, 0.1621], ["Si", 0.8333, 0.0, 0.1621], ["Si", 0.6667, 0.1667, 0.1621], ["Si", 0.8333, 0.5, 0.1621], ["Si", 0.0, 0.8333, 0.1621], ["Si", 0.0, 0.3333, 0.1621], ["C", 1.0, 0.5, 0.1755], ["C", 0.1667, 0.8333, 0.1755], ["C", 0.0, 0.0, 0.1755], ["C", 0.1667, 0.3333, 0.1755], ["C", 0.3333, 0.6667, 0.1755], ["C", 0.3333, 0.1667, 0.1755], ["C", 0.5, 0.5, 0.1755], ["C", 0.6667, 0.8333, 0.1755], ["C", 0.5, 1.0, 0.1755], ["C", 0.6667, 0.3333, 0.1755], ["C", 0.8333, 0.6667, 0.1755], ["C", 0.8333, 0.1667, 0.1755], ["Si", 1.0, 0.5, 0.2161], ["Si", 0.1667, 0.8333, 0.2161], ["Si", 0.0, 0.0, 0.2161], ["Si", 0.1667, 0.3333, 0.2161], ["Si", 0.3333, 0.6667, 0.2161], ["Si", 0.3333, 0.1667, 0.2161], ["Si", 0.5, 0.5, 0.2161], ["Si", 0.6667, 0.8333, 0.2161], ["Si", 0.5, 1.0, 0.2161], ["Si", 0.6667, 0.3333, 0.2161], ["Si", 0.8333, 0.6667, 0.2161], ["Si", 0.8333, 0.1667, 0.2161], ["C", 0.1667, 0.6667, 0.2296], ["C", 0.3333, 0.0, 0.2296], ["C", 0.1667, 0.1667, 0.2296], ["C", 0.3333, 0.5, 0.2296], ["C", 0.5, 0.8333, 0.2296], ["C", 0.5, 0.3333, 0.2296], ["C", 0.6667, 0.6667, 0.2296], ["C", 0.8333, 0.0, 0.2296], ["C", 0.6667, 0.1667, 0.2296], ["C", 0.8333, 0.5, 0.2296], ["C", 0.0, 0.8333, 0.2296], ["C", 0.0, 0.3333, 0.2296], ["H", 0.1667, 0.6667, 0.2526], ["H", 0.3333, 0.0, 0.2526], ["H", 0.1667, 0.1667, 0.2526], ["H", 0.3333, 0.5, 0.2526], ["H", 0.5, 0.8333, 0.2526], ["H", 0.5, 0.3333, 0.2526], ["H", 0.6667, 0.6667, 0.2526], ["H", 0.8333, 0.0, 0.2526], ["H", 0.6667, 0.1667, 0.2526], ["H", 0.8333, 0.5, 0.2526], ["H", 0.0, 0.8333, 0.2526], ["H", 0.0, 0.3333, 0.2526], ["O", 0.8659, 0.2017, 0.7732], ["Ca", 0.3466, 0.0166, 0.935], ["Ge", 0.5439, 0.9771, 0.8922], ["O", 0.8584, 0.4515, 0.6952], ["Ge", 0.0011, 0.8252, 0.9442], ["O", 0.9919, 0.492, 0.9639], ["O", 0.3403, 0.6687, 0.9649], ["Ca", 0.8159, 0.3261, 0.7397], ["O", 0.6708, 0.8528, 0.6219], ["O", 0.0119, 0.0145, 0.6256], ["O", 0.4608, 0.0057, 0.7171], ["O", 0.4184, 0.2038, 0.6733], ["Ca", 0.1508, 0.334, 0.7646], ["O", 0.1612, 0.8359, 0.9643], ["Ge", 0.5469, 0.2847, 0.8884], ["O", 0.7709, 0.098, 0.7175], ["O", 0.8279, 0.7058, 0.6902], ["Ca", 0.1472, 0.0382, 0.8009], ["Ge", 0.0172, 0.7103, 0.8327], ["O", 0.0052, 0.5207, 0.6231], ["O", 0.9938, 0.1374, 0.8765], ["O", 0.9983, 0.9757, 0.9651], ["Ca", 0.3846, 0.3105, 0.7117], ["Ge", 0.1347, 0.3106, 0.8948], ["O", 0.8613, 0.9973, 0.8288], ["O", 0.4835, 0.4877, 0.9625], ["Ge", 0.0678, 0.1732, 0.6476], ["Ca", 0.0022, 0.7832, 0.656], ["O", 0.6524, 0.3287, 0.6247], ["O", 0.1627, 0.892, 0.7206], ["O", 0.0321, 0.3089, 0.7227], ["Ca", 0.8511, 0.9978, 0.9299], ["O", 0.1434, 0.1839, 0.6817], ["O", 0.5555, 0.3582, 0.8534], ["O", 0.6864, 0.299, 0.8005], ["O", 0.5909, 0.7076, 0.7722], ["Ge", 0.6026, 0.9708, 0.7017], ["O", 0.7096, 0.071, 0.9078], ["O", 0.564, 0.9573, 0.8546], ["O", 0.4032, 0.8256, 0.9078], ["O", 0.1763, 0.8505, 0.6228], ["Ca", 0.6512, 0.682, 0.655], ["O", 0.9608, 0.6346, 0.8665], ["O", 0.9651, 0.8866, 0.7674], ["O", 0.8246, 0.6772, 0.6246], ["O", 0.3891, 0.1251, 0.812], ["O", 0.9396, 0.9881, 0.7175], ["Ca", 0.1719, 0.5772, 0.9326], ["Ca", 0.7449, 0.6552, 0.8637], ["O", 0.6323, 0.9953, 0.8025], ["Ca", 0.3669, 0.9193, 0.824], ["O", 0.1489, 0.891, 0.8335], ["O", 0.8782, 0.2553, 0.8338], ["Ca", 0.1052, 0.542, 0.7079], ["Ge", 0.743, 0.5251, 0.7001], ["Ge", 0.6733, 0.9078, 0.8329], ["O", 0.0172, 0.3737, 0.9077], ["O", 0.5942, 0.8584, 0.6716], ["Ge", 0.767, 0.1883, 0.8032], ["Ge", 0.652, 0.992, 0.6419], ["O", 0.328, 0.1843, 0.9635], ["Ca", 0.7194, 0.5963, 0.777], ["Ca", 0.9191, 0.4139, 0.8697], ["O", 0.7283, 0.3804, 0.8984], ["Ge", 0.9647, 0.1523, 0.7026], ["O", 0.6681, 0.4545, 0.7339], ["Ca", 0.7698, 0.9452, 0.7592], ["Ca", 0.6825, 0.5199, 0.9344], ["O", 0.8508, 0.1516, 0.9651], ["Ca", 0.3554, 0.9864, 0.6565], ["Ge", 0.0734, 0.9776, 0.7381], ["O", 0.1541, 0.315, 0.6231], ["O", 0.5021, 0.984, 0.6216], ["Ge", 0.3079, 0.8772, 0.7359], ["O", 0.2076, 0.1525, 0.7482], ["O", 0.7999, 0.1469, 0.6215], ["O", 0.5727, 0.8309, 0.7285], ["O", 0.4952, 0.4756, 0.6246], ["O", 0.6765, 0.8368, 0.9634], ["O", 0.1853, 0.342, 0.9649], ["Ca", 0.3854, 0.5216, 0.8231], ["O", 0.1226, 0.2299, 0.8102], ["O", 0.2683, 0.851, 0.7737], ["Ge", 0.5295, 0.2971, 0.8162], ["O", 0.2989, 0.7094, 0.732], ["O", 0.306, 0.5983, 0.7814], ["O", 0.8531, 0.6642, 0.8165], ["O", 0.8544, 0.6768, 0.9656], ["O", 0.5909, 0.7232, 0.8376], ["O", 0.1649, 0.3819, 0.8577], ["Ge", 0.1669, 0.5938, 0.6459], ["Ge", 0.3134, 0.3283, 0.9399], ["O", 0.5097, 0.4309, 0.8002], ["O", 0.4999, 0.0116, 0.9638], ["O", 0.3205, 0.6568, 0.6235], ["O", 0.1044, 0.4394, 0.6664], ["O", 0.3656, 0.4937, 0.7327], ["O", 0.1813, 0.7246, 0.6707], ["O", 0.7027, 0.7073, 0.9073], ["O", 0.0241, 0.5394, 0.757], ["O", 0.6263, 0.0984, 0.6698], ["O", 0.6729, 0.3448, 0.9644], ["Ca", 0.8092, 0.2866, 0.9365], ["O", 0.4628, 0.3278, 0.9154], ["Ge", 0.4997, 0.3244, 0.6446], ["Ge", 0.4463, 0.6646, 0.7482], ["Ge", 0.0128, 0.197, 0.8408], ["O", 0.4629, 0.0935, 0.8889], ["O", 0.5954, 0.4644, 0.6743], ["O", 0.1686, 0.1928, 0.9176], ["Ge", 0.1684, 0.6482, 0.779], ["Ca", 0.843, 0.325, 0.6554], ["O", 0.3042, 0.4639, 0.9148], ["Ca", 0.5084, 0.6977, 0.9306], ["O", 0.3526, 0.1771, 0.6221], ["O", 0.9015, 0.1331, 0.6662], ["O", 0.1274, 0.6405, 0.8159]]}, "definitions": "The barrier for holes is the channel's valence edge less the insulator's, and that for electrons is the insulator's conduction edge less the channel's. By our own rule, the glass's valence edge passes over one filled level for every 20 anions, which in oxides usually puts it 0.2 to 0.7 eV under the highest, and with nitrogen can put it further. Its conduction edge passes over up to as many empty levels that are spread over fewer than ten atoms.", "run_times": ["r²SCAN and HSE06 on the channel's crystal (8 atoms): 8 s on 16 vCPUs (Intel Xeon).", "melt, quench and vibrations of the glass with PET-MAD, 6 runs (115 atoms): 1,063 to 2,208 s each on 4 vCPUs (AMD EPYC, Intel Xeon).", "r²SCAN relaxation of the glass in the DFT code, 6 runs (115 atoms): 209 to 1,863 s each on 16 vCPUs (Intel Xeon).", "levels of the glass in the DFT code, once with HSE06 and twice with dielectric-dependent PBE0, 6 runs (115 atoms): 537 to 1,108 s each on 16 vCPUs (Intel Xeon).", "melt and quench of the insulator on the channel with PET-MAD, 10 runs (285 atoms): 539 to 1,440 s each on 16 vCPUs (AMD EPYC, Intel Xeon).", "r²SCAN relaxation of the stack in the DFT code, 10 runs (381 atoms): 251 to 680 s each on 16 vCPUs (Intel Xeon)."]}